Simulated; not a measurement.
{"material": "amorphous Hf₉₁La₉ oxide", "family": "amorphous high-κ oxides", "design": {"base": "Hf", "second": "La", "second_percent": 9, "third": null, "third_percent": 0, "fourth": null, "fourth_percent": 0, "nitrogen": 0}, "nominal_atomic_percent": {"Hf": 30.8, "La": 3.05, "O": 66.16}, "method": "One cell of this glass, which learned potentials quenched from the melt and DFT then relaxed. One cell's values scatter about the glass's. Springs kept the hot anions from pairing. So fast a quench leaves more disorder than a real glass has, and the composition may really crystallise or unmix. VASP then calculated the cells in r²SCAN+rVV10 at one k-point, without spin. A cell counts as relaxed if no force is over 0.15 eV/Å. A learned potential proposes how the ions follow a strain or a field, and directions in which it slides are pinned. That can leave one cell's modulus a fifth too high. The moduli are Voigt's averages, an upper bound. Neighbours are counted within 1.32 times the cation's usual distance to its three nearest anions, and their means are over the cations. The mean bond length averages each kind of bond's median. The formation energy is from the elements' crystals and molecules, whose runs had their own cutoff and k-meshes, with no correction. The electrons' responses are plain r²SCAN's. The spectrum is of independent electrons on a finer mesh, with the empty bands raised by HSE06's shift. Tauc's line is fitted where α is 30,000 to 200,000 per cm, and no gap is given where it ends well below the cells' lowest transitions. The index is at 633 nm, from ε∞ in a finite field, with that spectrum's dispersion.", "check_against_measurements": {"summary": "Against measurements on dense films and bulk glasses of oxides and oxynitrides, this method's mean error, and its root-mean-square error in a change, were: density 1% low and 5% (45 cases); Young's modulus 18% low and 21% (29 cases); index 1% high and 3% (34 cases); dielectric constant κ 3% low and 37% (76 cases); Tauc gap 13% low and 23% (31 cases, and 1 with no value). Over amorphous materials of all sorts, they were 1% high and 2% for 50 bond lengths, and 1% high and 13% for 53 coordination numbers. No formation energy or thermal conductivity was compared.", "properties": {"density": {"bar": "met", "least_change_taken_as_resolved": "12%"}, "Young's modulus": {"bar": "missed, with an error in a change of 21% (23% among films), against a bar of 11% and 64% for predicting no change", "least_change_taken_as_resolved": "26%"}, "refractive index": {"bar": "missed, with an error in a change of 4.1% among films, against a bar of 3.5% and 19% for predicting no change", "least_change_taken_as_resolved": "7%"}, "dielectric constant κ": {"bar": "missed, with an error in a change of 37% (45% among films), against a bar of 15% and 90% for predicting no change", "least_change_taken_as_resolved": "57%"}, "Tauc gap": {"bar": "missed, with an error in a change of 23%, against a bar of 9% and 39% for predicting no change", "least_change_taken_as_resolved": "26%"}, "mean bond length": {"bar": "missed, with an error in a change of 2.7% among films, against a bar of 2% and 22% for predicting no change", "least_change_taken_as_resolved": "4%"}, "mean coordination number": {"bar": "missed, with an error in a change of 13% (15% among films), against a bar of 10% and 69% for predicting no change", "least_change_taken_as_resolved": "17%"}}}, "atoms_in_the_cell": {"Hf": 31, "La": 2, "O": 65}, "density_g_per_cm3": 9.473, "youngs_modulus_gpa": 162.248, "mean_coordination": 6.667, "mean_bond_length_angstrom": 2.146, "formation_energy_ev_per_atom": -3.744, "static_dielectric_constant": 21.775, "refractive_index": 2.115, "tauc_gap_ev": 5.36, "bulk_modulus_gpa": 144.332, "shear_modulus_gpa": 61.802, "electronic_dielectric_constant": 4.344, "hse06_gap_between_levels_at_gamma_ev": 5.194, "failures": [], "structure_from_the_learned_potential": {"cubic_cell_side_angstrom": 10.654, "positions_angstrom": {"Hf": [[4.912, 6.422, 3.977], [10.126, 8.401, 1.327], [9.981, 2.646, 0.75], [4.618, 5.278, 8.768], [4.118, 2.519, 4.237], [9.92, 4.659, 6.521], [8.353, 7.288, 4.306], [1.191, 7.053, 9.022], [7.997, 4.186, 3.48], [1.059, 0.081, 3.181], [6.921, 10.043, 10.184], [7.068, 1.318, 5.13], [8.934, 7.432, 8.222], [2.63, 5.026, 6.467], [0.664, 3.335, 3.35], [7.162, 7.038, 1.091], [2.775, 8.783, 1.771], [5.584, 9.486, 4.03], [1.184, 7.001, 4.205], [4.26, 1.109, 1.051], [6.343, 4.418, 6.161], [6.206, 8.772, 7.126], [4.158, 8.375, 9.576], [8.983, 1.57, 8.525], [8.255, 0.345, 2.188], [7.753, 4.711, 9.229], [2.157, 5.497, 1.299], [1.918, 3.486, 9.536], [9.794, 9.772, 6.197], [5.157, 4.185, 1.185], [1.33, 1.84, 6.237]], "La": [[1.451, 10.616, 9.378], [4.831, 1.65, 8.19]], "O": [[3.996, 2.802, 2.24], [10.583, 3.158, 5.212], [0.214, 2.235, 9.651], [2.63, 0.98, 7.432], [10.421, 8.101, 10.017], [4.066, 5.716, 2.193], [1.521, 5.103, 3.266], [6.016, 5.419, 10.332], [2.996, 0.153, 2.4], [10.356, 5.967, 8.117], [3.077, 6.463, 4.875], [8.895, 3.405, 7.901], [8.404, 0.685, 6.51], [1.963, 1.839, 3.994], [1.044, 3.645, 7.49], [9.293, 5.489, 4.613], [5.875, 10.407, 6.042], [1.035, 9.778, 1.131], [3.676, 9.903, 0.194], [8.078, 8.29, 6.249], [2.866, 7.31, 0.187], [7.511, 10.198, 3.976], [6.841, 5.093, 2.057], [6.65, 7.764, 3.09], [1.086, 5.347, 10.197], [2.415, 8.691, 8.609], [5.28, 9.883, 8.719], [7.741, 9.004, 8.629], [5.54, 2.445, 5.998], [9.606, 3.981, 2.374], [7.872, 3.324, 5.357], [10.511, 8.548, 7.558], [8.264, 6.532, 10.004], [10.172, 8.102, 4.812], [3.528, 4.603, 10.568], [4.665, 5.372, 6.597], [3.491, 3.641, 8.222], [7.684, 2.092, 3.161], [1.127, 7.207, 2.015], [2.859, 3.229, 5.651], [5.205, 4.232, 4.194], [10.576, 0.627, 7.629], [1.809, 8.891, 3.7], [5.286, 7.262, 8.285], [0.871, 5.836, 5.891], [8.168, 9.02, 0.871], [1.274, 3.472, 1.197], [5.185, 0.863, 3.908], [4.278, 8.31, 3.0], [2.911, 1.733, 10.195], [5.374, 8.006, 5.401], [10.375, 1.56, 2.461], [6.15, 3.962, 8.202], [7.976, 5.71, 7.303], [2.775, 6.084, 8.211], [5.394, 2.538, 0.089], [6.875, 5.859, 4.741], [8.428, 3.464, 10.535], [5.85, 8.245, 0.179], [0.472, 0.192, 5.166], [7.122, 1.041, 8.965], [8.959, 6.997, 2.309], [9.788, 9.81, 2.773], [6.23, 0.215, 1.321], [8.939, 0.833, 0.229]]}}, "structure_relaxed_by_dft": {"cubic_cell_side_angstrom": 10.629, "positions_angstrom": {"Hf": [[4.897, 6.414, 3.979], [10.099, 8.359, 1.322], [9.962, 2.645, 0.758], [4.609, 5.276, 8.752], [4.11, 2.521, 4.236], [9.881, 4.623, 6.496], [8.328, 7.294, 4.292], [1.162, 7.046, 8.947], [7.994, 4.195, 3.471], [1.06, 0.056, 3.188], [6.899, 10.021, 10.164], [7.063, 1.334, 5.117], [8.878, 7.4, 8.185], [2.628, 5.022, 6.454], [0.692, 3.304, 3.335], [7.135, 7.02, 1.088], [2.771, 8.741, 1.769], [5.566, 9.483, 4.007], [1.163, 6.963, 4.204], [4.244, 1.107, 1.071], [6.342, 4.43, 6.154], [6.174, 8.778, 7.104], [4.139, 8.362, 9.556], [8.968, 1.555, 8.525], [8.249, 0.339, 2.187], [7.741, 4.693, 9.209], [2.155, 5.477, 1.288], [1.906, 3.483, 9.501], [9.767, 9.737, 6.198], [5.144, 4.176, 1.188], [1.318, 1.827, 6.224]], "La": [[1.457, 10.593, 9.394], [4.823, 1.666, 8.178]], "O": [[3.964, 2.805, 2.24], [10.562, 3.142, 5.184], [0.209, 2.235, 9.62], [2.629, 0.987, 7.413], [10.407, 8.08, 9.995], [4.049, 5.697, 2.192], [1.525, 5.08, 3.26], [6.004, 5.41, 10.316], [3.008, 0.124, 2.423], [10.279, 5.917, 8.111], [3.058, 6.446, 4.861], [8.862, 3.387, 7.887], [8.381, 0.683, 6.5], [1.971, 1.803, 3.998], [1.024, 3.627, 7.465], [9.295, 5.503, 4.593], [5.845, 10.406, 6.014], [1.038, 9.746, 1.143], [3.661, 9.887, 0.193], [8.044, 8.268, 6.242], [2.877, 7.283, 0.186], [7.508, 10.175, 3.978], [6.83, 5.087, 2.048], [6.634, 7.77, 3.067], [1.09, 5.33, 10.15], [2.401, 8.679, 8.578], [5.258, 9.875, 8.698], [7.724, 9.001, 8.602], [5.532, 2.455, 5.978], [9.608, 3.968, 2.376], [7.881, 3.338, 5.357], [10.493, 8.468, 7.529], [8.233, 6.523, 9.979], [10.14, 8.101, 4.808], [3.532, 4.585, 10.533], [4.659, 5.374, 6.561], [3.471, 3.656, 8.176], [7.688, 2.096, 3.158], [1.132, 7.182, 2.011], [2.833, 3.234, 5.625], [5.206, 4.224, 4.169], [10.55, 0.596, 7.626], [1.8, 8.848, 3.701], [5.274, 7.25, 8.262], [0.859, 5.831, 5.904], [8.154, 8.999, 0.862], [1.279, 3.463, 1.185], [5.196, 0.886, 3.874], [4.266, 8.272, 3.001], [2.91, 1.737, 10.173], [5.369, 7.996, 5.381], [10.367, 1.541, 2.445], [6.129, 3.958, 8.19], [7.926, 5.686, 7.267], [2.772, 6.084, 8.192], [5.391, 2.521, 0.1], [6.873, 5.853, 4.71], [8.404, 3.453, 10.524], [5.831, 8.233, 0.17], [0.448, 0.19, 5.158], [7.1, 1.05, 8.948], [8.935, 6.958, 2.295], [9.766, 9.767, 2.766], [6.216, 0.206, 1.333], [8.92, 0.828, 0.222]]}}, "run_times": ["melt and quench on the learned potential PET-MAD-S 1.6 (with VASP's single points, to correct its pressure), 4 runs (98 to 103 atoms): 4,750 to 7,299 s each on 4 vCPUs (AMD EPYC, Intel Xeon).", "r²SCAN+rVV10 relaxation in VASP, 6 runs (98 to 103 atoms): 359 to 876 s each on 16 vCPUs (AMD EPYC, Intel Xeon).", "r²SCAN response to a field in VASP, 4 runs (98 to 103 atoms): 1,762 to 3,526 s each on 16 vCPUs (AMD EPYC).", "r²SCAN+rVV10 force constants in VASP, 4 runs (98 to 103 atoms): 823 to 1,433 s each on 16 vCPUs (AMD EPYC).", "r²SCAN+rVV10 elastic constants in VASP, 6 runs (98 to 103 atoms): 1,041 to 3,872 s each on 16 vCPUs (AMD EPYC, Intel Xeon).", "HSE06 levels in VASP, 4 runs (98 to 103 atoms): 234 to 376 s each on 16 vCPUs (AMD EPYC, Intel Xeon).", "r²SCAN optical spectrum in VASP, 4 runs (98 to 103 atoms): 784 to 1,416 s each on 16 vCPUs (AMD EPYC, Intel Xeon).", "melt and quench on the learned potential PET-MAD-S 1.6, 2 runs (100 atoms): 3,372 to 4,502 s each on 4 vCPUs (Intel Xeon)."]}